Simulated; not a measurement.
{"film": "amorphous In–Ga–Zn oxide (In:Ga:Zn = 5:1:3)", "defect": "two H in an oxygen vacancy", "method": "Plane-wave PAW DFT in our DFT code, at the one k-point (¼, ¼, ¼) and at the film's own fixed lattice. r²SCAN found the structures, with the middle of a smooth cutoff at 330 eV in the searches and then at 540 eV. HSE06, DD-PBE0 and HISS are single points at those structures, at 510 eV. DD-PBE0 has 1/ε∞ = 0.255 of exact exchange, by the film's calculated ε∞, and HISS is a double range-separated hybrid. An even number of electrons was relaxed without spin, and then tested for a lower magnetic state in r²SCAN, but in the hybrids only at saddles with a narrow gap. \"HSE06, relaxed\" is no single point, but has each structure converged again in HSE06. At each charge DFT relaxed starting structures about the site, and for a full shell that stayed there a learned potential proposed more. The lowest form at the site was taken, which needn't be the lowest in the cell. Where hops were searched, it then settled, step by step, into any lower minimum that it reaches with its electrons kept, either over less than 0.2 eV or, if that minimum is no hop away, by a way no higher than its lowest hop. Values are for the settled form unless they say otherwise. At charge 0 only forms with both H on metals were searched, and others may lie lower. At +2, which was searched less widely, the pair is H₂, or one H on metal with a hydroxyl near it. A formation energy has the Fermi level at the conduction edge, counts O from ½O₂ and H from ½H₂ at rest, and has Kumagai and Oba's correction for a charge's images. A level (q/q′) is the Fermi level at which those charges tie. Levels are counted from the same method's conduction edge in the perfect cell, with its atoms at rest, so a negative one is in the gap and a positive one in the band. A hop moves an O or H by over 1.5 Å to another site, or changes what an H is bonded to. It keeps any trapped electrons at every minimum and saddle on its way, and in r²SCAN has a barrier back of at least 0.15 eV. Its barrier is r²SCAN's highest saddle over the start, with no zero-point energy or correction for images. Where it has several, those within 0.1 eV of that one were tested too, and some lower ones, as where its prefactor is large. Its rate adds the waiting time over any of them that lengthens the wait by a quarter or more in some method. An untested one may still be the slowest. A rate is along that one way, and counts no time in any minimum but the start. A hop's end may fall further. A single hop may be undone, so these aren't the activation energies of diffusion. Rates are from harmonic transition-state theory with quantum modes and no thermal expansion, times Skodje and Truhlar's tunnelling factor for a parabolic barrier. A prefactor is one saddle's rate divided by exp(−barrier/kT), so it includes the zero-point energy, which the barrier leaves out. Every method's rate has r²SCAN's prefactor, in which any other mode within 15 cm⁻¹ of zero counts as 15. A site that has no such form, as one that traps nothing, has no value. A hop is a site's lowest of its sort in r²SCAN, even where the defect would sooner ionise. A site has no value where none of that sort was converged, and may have none where its search suggests a lower one, so those that have one needn't be typical. Nor has it one in a method in which the hop is shallow, with a filled level at its start or a counted saddle over the conduction edge or within 0.3 eV of it. Two sites of a cell that give the same values, as where they lead to one form, count once. Each quantity is over the sites that have it in all the methods shown, and a method that lacks over a fifth of its sites isn't shown. Sites are grouped by the metals about the vacant site, the hydroxyl's O or the hydride, and for a level about the O that was taken out.", "film's_making": "The film is modelled by 6 cubic, periodic and stoichiometric cells of 168 atoms, with no surface and no hydrogen of their own. A learned potential cooled each from a melt, at 10 K/ps from 1,900 to 700 K, at no pressure. 2 more of this film's cells were dropped for beginning to crystallise. r²SCAN relaxed the cells to zero pressure, though a cube keeps a shear stress of about 1 GPa, and aged them: it put a vacancy (neutral, and +2) or a proton at each O, or a hydride beside each metal atom, relaxed, undid that and relaxed again, and kept any form that was over 0.04 eV lower with no O–O or metal–metal bond. A wider search can still find lower ones. A sputtered or ALD film isn't made so, and its structure may differ.", "known_errors": {"levels": "At 34 sites r²SCAN's search was repeated with twice the effort and another seed. Of their 60 forms, 49 kept their energy within 0.05 eV. Seven came out lower, by up to 0.4 eV (about 30% of r²SCAN's gap), and four higher, by up to 0.75. Forms in five compositions were relaxed again in cells eight times as large, in r²SCAN at the lower cutoff and with no new search. Some bare vacancies then gave their electrons to the band, and fell by 0.4 to 1.5 eV (30% of r²SCAN's gap or more), so the small cell can hold forms that a film wouldn't. They were all three neutral ones whose filled level lay within 0.3 eV of the conduction edge, three of 13 from there to 0.7, and seven of nine at +1 within 0.6, but none of 13 deeper forms. With electrons kept at the defect, 39 levels moved by 0.05 eV (root mean square; 4% of that gap), and 81 formation energies by 0.06, but 20 others, in which more than five atoms move over 0.5 Å, by 0.18 (15%). At the same structures, 16 r²SCAN levels differed in VASP by 0.04 eV, and 40 formation energies by 0.07 (root mean squares; 3 and 5% of the gap). From each method's conduction edge, 29 levels lay on average 0.57 eV higher in r²SCAN than in the RPA with G₀W₀'s edge, and 0.40 higher in HSE06 (19 and 14% of G₀W₀'s gap). DD-PBE0's and HISS's differed from the RPA's by 2 and 5% of it (root mean squares), though their gaps are 17% wider.", "hops": "At 34 sites r²SCAN's search was repeated with twice the effort and another seed. Of their 50 lowest barriers, 37 stayed within 0.05 eV. The rest moved by a median of 24%, and three several-fold, mostly as the defect began in another form. At the full cutoff and with opposite finite differences, 12 hops' r²SCAN prefactors moved by 0.08 of a decade (root mean square; 20%), but the harmonic approximation itself wasn't tested. Converged again in cells eight times as large, in r²SCAN at the lower cutoff, 61 barriers moved by 0.10 eV (root mean square; 12% of their mean), and most where the defect rearranges the film widely. Nine more had saddles whose filled level lay over r²SCAN's conduction edge or within 0.3 eV of it, and at least four of those ionised. Even with their electrons kept at the defect, the nine fell by 25% on average (17% in HSE06 at those structures), and two by over 75%. At the same structures, 31 r²SCAN barriers differed in VASP by 0.05 eV (root mean square; 6%). Against the RPA at the same structures, 36 barriers of defects with H were on average 12% lower in r²SCAN, and 7 to 8% in HSE06 and DD-PBE0, while HISS's scattered by 12%. For 24 of bare vacancies, the root mean square difference was 5% in HSE06 and DD-PBE0, 10% in r²SCAN and 14% in HISS."}, "lab_check": {"levels": "We found no measured thermodynamic level or formation energy of this defect in an amorphous film, so those and their trends with composition are unchecked. HSE06's gap of amorphous InGaZnO₄ is 21% under measured ones, and DD-PBE0's and HISS's are 8 to 9% over.", "hops": "We found no measured barrier or rate that is known to be this defect's, so these values are unchecked. Models of films' anneals and transistors' drift that were built on like calculations have missed their tests against measurements."}, "density_g/cm³": 6.31, "sites": "6 in 6 cells, each chosen at random, apart from its cell's others", "of_which_are_in_a_lower_form_of_their_cell,_to_which_the_defect_led,_and_needn't_be_typical": 1, "the level (+2/0) from the conduction edge, in eV": {"sites": 6}, "the level (+2/0) from the conduction edge once each charge has made the most downhill of its lowest few hops, if any, in eV": {"sites": 6}, "the formation energy at charge +2, in eV": {"sites": 6}, "the formation energy at charge 0, in eV": {"sites": 6}, "the barrier of the lowest hop found at charge 0 (H moves among the metals), in eV": {"sites": 6}, "log10 of the rate per second of the lowest hop found at charge 0 (H moves among the metals), at 100 °C": {"sites": 6}, "log10 of the rate per second of the lowest hop found at charge 0 (H moves among the metals), at 250 °C": {"sites": 6}, "log10 of the rate per second of the lowest hop found at charge 0 (H moves among the metals), at 400 °C": {"sites": 6}, "the barrier of the lowest hop found at charge 0 (from two H on metals to one H on metal and a hydroxyl), in eV": {"sites": 4, "note": "In r²SCAN the hop is shallow at 3 of them, where a larger cell would probably lower its barrier."}, "log10 of the rate per second of the lowest hop found at charge 0 (from two H on metals to one H on metal and a hydroxyl), at 100 °C": {"sites": 4}, "log10 of the rate per second of the lowest hop found at charge 0 (from two H on metals to one H on metal and a hydroxyl), at 250 °C": {"sites": 4}, "log10 of the rate per second of the lowest hop found at charge 0 (from two H on metals to one H on metal and a hydroxyl), at 400 °C": {"sites": 4}, "the barrier of the lowest hop found at charge 0 (from two H on metals to H₂), in eV": {"sites": 4, "note": "In r²SCAN the hop is shallow at 3 of them, where a larger cell would probably lower its barrier."}, "log10 of the rate per second of the lowest hop found at charge 0 (from two H on metals to H₂), at 100 °C": {"sites": 4}, "log10 of the rate per second of the lowest hop found at charge 0 (from two H on metals to H₂), at 250 °C": {"sites": 4}, "log10 of the rate per second of the lowest hop found at charge 0 (from two H on metals to H₂), at 400 °C": {"sites": 4}}